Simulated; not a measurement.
{"formula": "SrAu2Bi", "space_group": "Fm-3m", "property": "orbital make-up of the electronic states", "method": {"name": "r²SCAN+rVV10, with Löwdin's projections of the states", "program": "our DFT code", "known_error": "In our tests on 61 crystals, our DFT code and VASP agreed within 0.05 eV on a centre and 1 point on a share nine times in ten, but another choice of orbitals often changes a share by 10 to 60% of itself, and typically moves a centre by 0.1 eV, or by 0.3 for an early metal's d and 0.7 for a metal's p."}, "notes": ["Our DFT code projects the states on free atoms' orbitals, made orthogonal by Löwdin's method, and our own script averages over energy, so counts and shares are approximate.", "A shell's centre is the mean energy of the middle 80% of its filled states, over all its element's atoms, and its marks are the means around their 10% and 90% points. Its count includes its share of the bonds, so a formally empty shell has one too.", "Energies are from the Fermi level, and states are counted down to −12 eV, or −17 for Bi 6s and Bi 6p. A shell may have gaps between its marks, so its centre is a mean and needn't be a level. Weight in a distant band can pull a mark far out, and the centre too.", "Densities of states are of both spins, and are converged to about 5%, except beside narrow peaks and in dips. Those at the Fermi level are averaged over about 0.1 eV, so beside a steep edge they take in its tail.", "The rest of the states lies in shells that aren't named, such as most elements' outer s, or in no orbital, as between the atoms. Most metals' empty p shells aren't projected on, so their neighbours' counts and shares take in part of that weight.", "The empty d shell of Sr is projected on for the shares, and not for the counts.", "The d shell of Sr is wide enough to take in part of the neighbours' states, so its weight at the Fermi level can be too high.", "These states are calculated without spin–orbit coupling, which would split Au 5d and Bi 6p."], "structure": {"cell": {"a": 7.306}, "sites": [["Sr", "4a", 0, 0, 0], ["Au", "8c", 0.25, 0.25, 0.25], ["Bi", "4b", 0.5, 0.5, 0.5]], "relaxed_in": "r²SCAN+rVV10", "starting_structure": "a calculated one from the Alexandria database"}, "values": {"filled_shells": {"Au 5d": {"electrons_per_atom": 9.8, "centre_eV": -4.29, "lower_mark_eV": -5.1, "upper_mark_eV": -3.4}, "Bi 6s": {"electrons_per_atom": 1.9, "centre_eV": -11.15, "lower_mark_eV": -11.7, "upper_mark_eV": -5.7}, "Bi 6p": {"electrons_per_atom": 3.8, "centre_eV": -3.04, "lower_mark_eV": -5.7, "upper_mark_eV": -0.5}}, "states_at_the_fermi_level_per_eV_per_atom": 0.51, "mean_states_per_eV_per_atom_in_ranges_from_the_fermi_level": {"−1.5 to 0 eV": 0.39, "−0.3 to 0 eV": 0.41, "0 to 0.3 eV": 0.51, "0 to 1.5 eV": 0.36}, "shares_at_the_fermi_level_percent": {"Bi 6p": 40, "Sr 4d": 20, "Au 5d": 10, "Bi 6s": 3, "the rest": 28}, "states_at_the_fermi_level_per_eV_per_atom_of_its_element": {"Sr 4d": 0.41, "Au 5d": 0.1, "Bi 6s": 0.052, "Bi 6p": 0.81}}, "ground_state": {"method": "r²SCAN+rVV10", "program": "our DFT code", "energy_above_hull_meV_per_atom": 133, "magnetic_order": "none"}, "notes_on_the_results": {"notes": ["Within 1.5 eV of the Fermi level the density of states, per eV and atom and averaged over about 0.1 eV, is highest (0.59) at +1.45 eV. Within 1.5 eV of the Fermi level it is lowest (0.20) at +0.90 eV."]}, "run_times": {"this_property": ["Our DFT code, r²SCAN+rVV10 single point with density of states, 2 runs (4 atoms, 9×9×9 k-mesh, 16×16×16 k-mesh for the density of states): 16 to 17 s each on 4 vCPUs (AMD EPYC).", "Of these, the runs added for the analysis of the shells (methods run: r²SCAN+rVV10) used 64 vCPU-seconds.", "Of these, the runs added for the analysis of the Fermi level (methods run: r²SCAN+rVV10) used 68 vCPU-seconds.", "A calculation may also rest on runs that weren't added for it."]}}